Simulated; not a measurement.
{"formula": "MnPt14Cu", "space_group": "P4/mmm", "property": "electric field gradients and quadrupole couplings", "method": {"name": "r²SCAN", "program": "dft", "known_error": "In our tests on 74 crystals, none a known magnet or with a U, 83 quadrupole couplings lay typically 10% from the measured ones, but small ones can be far off, and in four salts with nearly degenerate d orbitals Fe's Mössbauer splittings were mostly 1.6 to 3 times too large."}, "notes": ["Spin–orbit coupling is left out, which can move the gradients at and beside Pt. In our tests it moved some heavy elements' by next to nothing, and Bi's in Bi₂Se₃ by over half.", "The gradients are those of the magnetic state, whose order, uneven filling of the orbitals or slight distortion can give a site a gradient or an asymmetry that the structure's symmetry forbids.", "The remaining notes are on the crystal's structure and ground state.", "r²SCAN can give a metal moments that are too large, or that the real one lacks, and can choose the wrong order."], "caution": "Some of these results are doubtful; see the notes after them.", "structure": {"cell": {"a": 5.525, "c": 7.858}, "sites": [["Mn", "1a", 0, 0, 0], ["Pt", "1b", 0, 0, 0.5], ["Pt", "1d", 0.5, 0.5, 0.5], ["Pt", "2e", 0, 0.5, 0.5], ["Pt", "2f", 0, 0.5, 0], ["Pt", "8r", 0.2505, 0.2505, 0.2432], ["Cu", "1c", 0.5, 0.5, 0]], "relaxed_in": "r²SCAN", "starting_structure": "a calculated one from the Alexandria database"}, "values": {"sites": null}, "ground_state": {"method": "r²SCAN", "program": "dft", "energy_above_hull_meV_per_atom": 17, "magnetic_order": "antiferromagnetic"}, "notes_on_the_results": {"notes": ["The gradients are for atoms at rest. Vzz is the tensor's principal value of largest size, in 10²¹ V/m², and η its asymmetry. A site's number counts its element's sites in the structure's order. None is given as a value, since a gradient at Pt didn't settle.", "At Pt1, Vzz = −3.46 along c and η = 0.", "At Pt2, Vzz = −4.32 along c and η = 0. A coarser mesh of k-points changes it by 13%.", "The gradient at Pt3 didn't settle, since its Vzz of about +1.43 changes by 0.39 on a coarser mesh of k-points.", "At Pt4, Vzz = +3.43 at right angles to c (towards a neighbouring Mn) and η = 0.83. A coarser mesh of k-points changes it by 6%.", "At Pt5, Vzz = −1.18 at 35° to its shortest bond (to Cu) and η = 0.28. A coarser mesh of k-points changes it by 14%.", "By Löwdin's projections, Pt1's d orbitals hold 8.98 electrons, and dxy + dx²−y² − (dxz + dyz)/2 − dz² is −0.06, with z along the axis of Vzz; Pt2's d orbitals hold 9.01 electrons, and dxy + dx²−y² − (dxz + dyz)/2 − dz² is −0.08, with z along the axis of Vzz; Pt4's d orbitals hold 8.96 electrons, and dxy + dx²−y² − (dxz + dyz)/2 − dz² is −0.03, with z along the axis of Vzz. These counts move charge from anions to cations, so they compare only between sites with like neighbours, and to about 0.03 electron. A positive imbalance makes Vzz more positive, but uneven p orbitals, which aren't counted, often outweigh it.", "Vzz at other sites: Mn −0.04, Cu +1.31.", "At another element's site that isn't called unsure, a coarser mesh of k-points may change the gradient by up to a quarter, or by 0.04 × 10²¹ V/m² where it is small."]}, "run_times": {"this_property": ["r²SCAN single point with electric field gradients, 2 runs (32 atoms, spin-polarised, 800 eV cutoff): 4.8 min (108 k-points) and 6.8 min (200 k-points) on 16 vCPUs (Intel Xeon).", "r²SCAN single point (32 atoms, 432 k-points, spin-polarised): 3.5 min on 16 vCPUs (Intel Xeon).", "Together these used 4.0 vCPU-hours."]}}